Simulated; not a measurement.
{"formula": "K3TmV2O8", "space_group": "P-3m1", "property": "electric field gradients and quadrupole couplings", "method": {"name": "r²SCAN", "program": "our DFT code", "known_error": "In our tests on 74 crystals, 83 quadrupole couplings of various elements lay typically 10% from the measured ones, and within 25% four times in five, though small ones can be far off."}, "notes": ["The gradients are for atoms at rest. Vzz is the tensor's principal value of largest size. A coupling is the size of eQVzz/h, for the isotope's tabulated quadrupole moment Q (Stone, IAEA, INDC(NDS)-0833, 2021). A site's number counts its element's sites in the structure's order.", "Any hyperfine field from the 4f moments of Tm is left out.", "The remaining notes are on the crystal's structure and ground state.", "Tm is calculated as trivalent, with its 4f electrons held in the core, so their moment and levels are left out. Its PAW file is pslibrary's, regenerated with an added f projector that was set by agreement with VASP.", "Tm's empty 4f level may really lie below the conduction band, and narrow the gap.", "The gap in r²SCAN is usually too narrow, unless a real 4f level lies inside it."], "caution": "Some of these results are doubtful; see the notes after them.", "values": {"sites": {"K1": {"Vzz_1e21_V_per_m2": -1.46, "asymmetry": 0.0, "isotope": "39K", "quadrupole_coupling_size_MHz": 2.12, "highest_NQR_line_MHz": 1.06}, "K2": {"Vzz_1e21_V_per_m2": -0.65, "asymmetry": 0.0, "isotope": "39K", "quadrupole_coupling_size_MHz": 0.948, "highest_NQR_line_MHz": 0.474}, "Tm": {"Vzz_1e21_V_per_m2": null}, "V": {"Vzz_1e21_V_per_m2": -2.75, "asymmetry": 0.0, "Vzz_axis": "along c (towards a neighbouring O)", "isotope": "51V", "quadrupole_coupling_size_MHz": 3.46, "highest_NQR_line_MHz": 0.74}, "O1": {"Vzz_1e21_V_per_m2": 0.34, "asymmetry": 0.0, "isotope": "17O", "quadrupole_coupling_size_MHz": 0.208, "highest_NQR_line_MHz": 0.062}, "O2": {"Vzz_1e21_V_per_m2": -1.92, "asymmetry": 0.89, "isotope": "17O", "quadrupole_coupling_size_MHz": 1.19, "highest_NQR_line_MHz": 0.321}}}, "structure": {"cell": {"a": 5.872, "c": 7.491}, "sites": [["K", "1a", 0, 0, 0], ["K", "2d", "1/3", "2/3", 0.3179], ["Tm", "1b", 0, 0, 0.5], ["V", "2d", "1/3", "2/3", 0.7579], ["O", "2d", "1/3", "2/3", 0.9774], ["O", "6i", 0.1738, 0.8262, 0.6758]], "relaxed_in": "r²SCAN", "starting_structure": "a measured one from the Crystallography Open Database"}, "ground_state": {"method": "r²SCAN", "program": "our DFT code", "energy_above_hull_meV_per_atom": 0, "magnetic_order_without_4f_moments": "none"}, "notes_on_the_results": {"notes": ["In 10²¹ V/m², Vzz comes out as −5.3 (asymmetry 0.00) at Tm. That isn't given as a value, since the 4f electrons are frozen as a round shell, which leaves out their own gradient.", "By Löwdin's projections, V's d orbitals hold 3.32 electrons, and dxy + dx²−y² − (dxz + dyz)/2 − dz² is −0.16, with z along the axis of Vzz. These counts move charge from anions to cations, so they compare only between sites with like neighbours, and to about 0.03 electron. A positive imbalance makes Vzz more positive, but uneven p orbitals, which aren't counted, often outweigh it.", "Where the asymmetry is near 1, Vzz's sign and axis say little."]}, "run_times": {"this_property": ["Our DFT code, r²SCAN single point with electric field gradients (14 atoms, 240 k-points): 9 s on 4 vCPUs (AMD EPYC).", "Our DFT code, r²SCAN single point (14 atoms, 240 k-points): 15 s on 4 vCPUs (AMD EPYC).", "Together these used 96 vCPU-seconds."]}}